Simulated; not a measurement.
{"formula": "BaCa6O(PO4)4", "space_group": "R-3m", "property": "infrared spectrum", "method": {"name": "r²SCAN, from the harmonic vibrations at Γ and the Born charges", "program": "dft", "known_error": "In our tests of r²SCAN on 200 measured infrared and Raman lines of 41 crystals, half of the frequencies were within 1.6% and nine in ten within 7%, soft ones worst, but no intensity was compared with a measurement."}, "notes": ["By symmetry, the optical modes are 10A1g + 13Eg, seen in Raman spectra alone; 11A2u + 14Eu, seen in infrared spectra alone; and 3A1u + 3A2g, seen in neither.", "Only a few kinds of bond are examined in naming a mode's motion, so it may also stretch others.", "The lines are at their harmonic, transverse frequencies. Stability away from Γ wasn't calculated. Intensities are areas, averaged over directions and for a mole of the formula as it's written. A relative one has the largest as 100, and is null where symmetry forbids the line. Brackets give the direction of the field that is absorbed. Only the main shares of the kinetic energy are given.", "The remaining notes are on the crystal's structure and ground state.", "A measured crystal that otherwise matches it is reported with a distortion to a lower symmetry, which the calculated one lacks.", "The gap in r²SCAN is typically 20 to 30% too narrow, by our tests."], "structure": {"cell": {"a": 7.094, "c": 25.054}, "sites": [["Ba", "3a", 0, 0, 0], ["Ca", "18h", 0.1553, 0.8447, 0.4361], ["P", "6c", 0, 0, 0.1334], ["P", "6c", 0, 0, 0.317], ["O", "3b", 0, 0, 0.5], ["O", "6c", 0, 0, 0.1951], ["O", "6c", 0, 0, 0.3792], ["O", "18h", 0.1174, 0.8826, 0.7048], ["O", "18h", 0.1187, 0.8813, 0.1146]], "relaxed_in": "r²SCAN", "starting_structure": "a measured one from the Crystallography Open Database"}, "values": {"infrared_active_lines": 25, "strongest_line_cm-1": 1032, "its_intensity_km_per_mol": 4416, "total_intensity_km_per_mol": 18110, "highest_polar_longitudinal_frequency_cm-1": 1137, "lines": [{"frequency_cm-1": 68, "symmetry": "Eg", "relative_intensity": null, "raman_active": true, "kinetic_energy": "O 55%, Ca 44%"}, {"frequency_cm-1": 75, "symmetry": "Eu (⊥ c)", "relative_intensity": 4, "raman_active": false, "kinetic_energy": "O 47%, Ba 34%, Ca 17%"}, {"frequency_cm-1": 95, "symmetry": "Eu (⊥ c)", "relative_intensity": 0, "raman_active": false, "kinetic_energy": "Ba 45%, O 31%, Ca 21%"}, {"frequency_cm-1": 97, "symmetry": "A2u (∥ c)", "relative_intensity": 4, "raman_active": false, "kinetic_energy": "Ba 81%"}, {"frequency_cm-1": 116, "symmetry": "A2g", "relative_intensity": null, "raman_active": false, "kinetic_energy": "O 98%", "motion": "turns PO₄ groups"}, {"frequency_cm-1": 116, "symmetry": "Eg", "relative_intensity": null, "raman_active": true, "kinetic_energy": "Ca 64%, O 26%"}, {"frequency_cm-1": 123, "symmetry": "A2g", "relative_intensity": null, "raman_active": false, "kinetic_energy": "Ca 63%, O 37%"}, {"frequency_cm-1": 146, "symmetry": "A1g", "relative_intensity": null, "raman_active": true, "kinetic_energy": "O 65%, P 26%", "motion": "shifts PO₄ groups"}, {"frequency_cm-1": 155, "symmetry": "A1u", "relative_intensity": null, "raman_active": false, "kinetic_energy": "Ca 68%, O 32%"}, {"frequency_cm-1": 156, "symmetry": "Eu (⊥ c)", "relative_intensity": 0, "raman_active": false, "kinetic_energy": "Ca 51%, O 33%, P 15%"}, {"frequency_cm-1": 172, "symmetry": "A2u (∥ c)", "relative_intensity": 20, "raman_active": false, "kinetic_energy": "Ca 44%, O 39%, P 16%"}, {"frequency_cm-1": 178, "symmetry": "Eg", "relative_intensity": null, "raman_active": true, "kinetic_energy": "O 41%, Ca 37%, P 22%", "motion": "shifts PO₄ groups"}, {"frequency_cm-1": 180, "symmetry": "Eu (⊥ c)", "relative_intensity": 30, "raman_active": false, "kinetic_energy": "O 47%, Ca 38%"}, {"frequency_cm-1": 184, "symmetry": "A1u", "relative_intensity": null, "raman_active": false, "kinetic_energy": "O 97%", "motion": "turns PO₄ groups"}, {"frequency_cm-1": 194, "symmetry": "Eg", "relative_intensity": null, "raman_active": true, "kinetic_energy": "O 50%, P 28%, Ca 22%", "motion": "shifts PO₄ groups"}, {"frequency_cm-1": 212, "symmetry": "A1g", "relative_intensity": null, "raman_active": true, "kinetic_energy": "O 63%, P 28%", "motion": "shifts PO₄ groups"}, {"frequency_cm-1": 217, "symmetry": "Eg", "relative_intensity": null, "raman_active": true, "kinetic_energy": "O 73%, Ca 26%", "motion": "turns PO₄ groups"}, {"frequency_cm-1": 225, "symmetry": "A2u (∥ c)", "relative_intensity": 18, "raman_active": false, "kinetic_energy": "O 58%, Ca 26%, P 16%", "motion": "shifts PO₄ groups"}, {"frequency_cm-1": 229, "symmetry": "Eu (⊥ c)", "relative_intensity": 0, "raman_active": false, "kinetic_energy": "O 93%", "motion": "turns PO₄ groups"}, {"frequency_cm-1": 257, "symmetry": "Eg", "relative_intensity": null, "raman_active": true, "kinetic_energy": "O 63%, Ca 35%", "motion": "turns PO₄ groups"}, {"frequency_cm-1": 263, "symmetry": "Eu (⊥ c)", "relative_intensity": 4, "raman_active": false, "kinetic_energy": "Ca 76%, O 22%"}, {"frequency_cm-1": 265, "symmetry": "A1g", "relative_intensity": null, "raman_active": true, "kinetic_energy": "Ca 86%"}, {"frequency_cm-1": 271, "symmetry": "A2g", "relative_intensity": null, "raman_active": false, "kinetic_energy": "O 65%, Ca 35%", "motion": "turns PO₄ groups"}, {"frequency_cm-1": 272, "symmetry": "A1u", "relative_intensity": null, "raman_active": false, "kinetic_energy": "O 71%, Ca 29%", "motion": "turns PO₄ groups"}, {"frequency_cm-1": 283, "symmetry": "Eu (⊥ c)", "relative_intensity": 29, "raman_active": false, "kinetic_energy": "Ca 49%, O 38%"}, {"frequency_cm-1": 291, "symmetry": "Eg", "relative_intensity": null, "raman_active": true, "kinetic_energy": "Ca 67%, O 26%"}, {"frequency_cm-1": 292, "symmetry": "A2u (∥ c)", "relative_intensity": 0, "raman_active": false, "kinetic_energy": "O 49%, Ca 44%"}, {"frequency_cm-1": 327, "symmetry": "Eu (⊥ c)", "relative_intensity": 22, "raman_active": false, "kinetic_energy": "O 90%"}, {"frequency_cm-1": 328, "symmetry": "A1g", "relative_intensity": null, "raman_active": true, "kinetic_energy": "Ca 90%"}, {"frequency_cm-1": 354, "symmetry": "A2u (∥ c)", "relative_intensity": 7, "raman_active": false, "kinetic_energy": "O 49%, Ca 49%"}, {"frequency_cm-1": 418, "symmetry": "Eg", "relative_intensity": null, "raman_active": true, "kinetic_energy": "O 99%", "motion": "bends PO₄ groups"}, {"frequency_cm-1": 433, "symmetry": "Eu (⊥ c)", "relative_intensity": 0, "raman_active": false, "kinetic_energy": "O 99%", "motion": "bends PO₄ groups"}, {"frequency_cm-1": 436, "symmetry": "Eg", "relative_intensity": null, "raman_active": true, "kinetic_energy": "O 98%", "motion": "bends PO₄ groups"}, {"frequency_cm-1": 470, "symmetry": "Eu (⊥ c)", "relative_intensity": 2, "raman_active": false, "kinetic_energy": "O 99%", "motion": "bends PO₄ groups"}, {"frequency_cm-1": 550, "symmetry": "Eu (⊥ c)", "relative_intensity": 14, "raman_active": false, "kinetic_energy": "O 76%, P 24%", "motion": "bends PO₄ groups"}, {"frequency_cm-1": 555, "symmetry": "A2u (∥ c)", "relative_intensity": 3, "raman_active": false, "kinetic_energy": "O 69%, P 29%", "motion": "bends PO₄ groups"}, {"frequency_cm-1": 562, "symmetry": "A1g", "relative_intensity": null, "raman_active": true, "kinetic_energy": "O 70%, P 29%", "motion": "bends PO₄ groups"}, {"frequency_cm-1": 578, "symmetry": "Eg", "relative_intensity": null, "raman_active": true, "kinetic_energy": "O 80%, P 20%", "motion": "bends PO₄ groups"}, {"frequency_cm-1": 581, "symmetry": "Eu (⊥ c)", "relative_intensity": 13, "raman_active": false, "kinetic_energy": "O 75%, P 24%", "motion": "bends PO₄ groups"}, {"frequency_cm-1": 587, "symmetry": "A2u (∥ c)", "relative_intensity": 5, "raman_active": false, "kinetic_energy": "O 74%, P 25%", "motion": "bends PO₄ groups"}, {"frequency_cm-1": 597, "symmetry": "A1g", "relative_intensity": null, "raman_active": true, "kinetic_energy": "O 71%, P 25%", "motion": "bends PO₄ groups"}, {"frequency_cm-1": 603, "symmetry": "Eg", "relative_intensity": null, "raman_active": true, "kinetic_energy": "O 77%, P 21%", "motion": "bends PO₄ groups"}, {"frequency_cm-1": 931, "symmetry": "A2u (∥ c)", "relative_intensity": 6, "raman_active": false, "kinetic_energy": "O 98%", "motion": "stretches P–O symmetrically"}, {"frequency_cm-1": 934, "symmetry": "A1g", "relative_intensity": null, "raman_active": true, "kinetic_energy": "O 98%", "motion": "stretches P–O symmetrically"}, {"frequency_cm-1": 977, "symmetry": "A2u (∥ c)", "relative_intensity": 0, "raman_active": false, "kinetic_energy": "O 99%", "motion": "stretches P–O symmetrically"}, {"frequency_cm-1": 978, "symmetry": "A1g", "relative_intensity": null, "raman_active": true, "kinetic_energy": "O 98%", "motion": "stretches P–O symmetrically"}, {"frequency_cm-1": 1006, "symmetry": "A2u (∥ c)", "relative_intensity": 73, "raman_active": false, "kinetic_energy": "O 59%, P 41%", "motion": "stretches P–O antisymmetrically"}, {"frequency_cm-1": 1011, "symmetry": "A1g", "relative_intensity": null, "raman_active": true, "kinetic_energy": "O 60%, P 40%", "motion": "stretches P–O antisymmetrically"}, {"frequency_cm-1": 1032, "symmetry": "Eg", "relative_intensity": null, "raman_active": true, "kinetic_energy": "O 56%, P 44%", "motion": "stretches P–O antisymmetrically"}, {"frequency_cm-1": 1032, "symmetry": "Eu (⊥ c)", "relative_intensity": 100, "raman_active": false, "kinetic_energy": "O 57%, P 43%", "motion": "stretches P–O antisymmetrically"}, {"frequency_cm-1": 1039, "symmetry": "A1g", "relative_intensity": null, "raman_active": true, "kinetic_energy": "O 60%, P 40%", "motion": "stretches P–O antisymmetrically"}, {"frequency_cm-1": 1073, "symmetry": "Eg", "relative_intensity": null, "raman_active": true, "kinetic_energy": "O 58%, P 42%", "motion": "stretches P–O antisymmetrically"}, {"frequency_cm-1": 1077, "symmetry": "Eu (⊥ c)", "relative_intensity": 53, "raman_active": false, "kinetic_energy": "O 58%, P 42%", "motion": "stretches P–O antisymmetrically"}, {"frequency_cm-1": 1092, "symmetry": "A2u (∥ c)", "relative_intensity": 1, "raman_active": false, "kinetic_energy": "O 58%, P 42%", "motion": "stretches P–O antisymmetrically"}]}, "ground_state": {"method": "r²SCAN", "program": "dft", "energy_above_hull_meV_per_atom": 0, "magnetic_order": "none"}, "notes_on_the_results": {"notes": ["The Born charges, as means over directions and each element's atoms, are 2.82 for Ba, 2.41 for Ca, 3.36 for P and −1.81 for O. A line's dipole needn't follow from the mean Born charges, since their principal values run from −2.94 to −1.32 for O.", "The remaining notes are on the crystal's structure and ground state.", "The crystal's relaxation began in space group C2/m with 28 atoms in the primitive cell, and ended within 0.03 Å of the higher symmetry of space group R-3m."]}, "run_times": {"this_property": ["r²SCAN DFPT Γ-point phonons, permittivity and Born charges with their ground state (28 atoms, 30 k-points, further k-points of its own for the field's response): 76 s on 16 vCPUs (AMD EPYC)."]}}